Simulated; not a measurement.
{"formula": "NiIr", "space_group": "Pmma", "property": "orbital make-up of the electronic states", "method": {"name": "r²SCAN, with Löwdin's projections of the states", "program": "our DFT code", "known_error": "In our tests on 61 crystals, our DFT code and VASP agreed within 0.05 eV on a centre and 1 point on a share nine times in ten, but another choice of orbitals often changes a share by 10 to 60% of itself, and typically moves a centre by 0.1 eV, or by 0.3 for an early metal's d and 0.7 for a metal's p."}, "notes": ["Our DFT code projects the states on free atoms' orbitals, made orthogonal by Löwdin's method, and our own script averages over energy, so counts and shares are approximate.", "A shell's centre is the mean energy of the middle 80% of its filled states, over all its element's atoms, and its marks are the means around their 10% and 90% points. Its count includes its share of the bonds, so a formally empty shell has one too.", "Energies are from the Fermi level, and states are counted down to −12 eV. A shell may have gaps between its marks, so its centre is a mean and needn't be a level. Weight in a distant band can pull a mark far out, and the centre too.", "Densities of states are of both spins, and are converged to about 5%, except beside narrow peaks and in dips. Those at the Fermi level are averaged over about 0.1 eV, so beside a steep edge they take in its tail.", "The rest of the states lies in shells that aren't named, such as most elements' outer s, or in no orbital, as between the atoms. Most metals' empty p shells aren't projected on, so their neighbours' counts and shares take in part of that weight.", "These states are calculated without spin–orbit coupling, which would split Ir 5d."], "caution": "The crystal's structure or ground state is in some doubt; see the notes after the results.", "values": {"filled_shells": {"Ni 3d": {"electrons_per_atom": 8.7, "centre_eV": -2.2, "lower_mark_eV": -4.6, "upper_mark_eV": -0.6}, "Ir 5d": {"electrons_per_atom": 7.9, "centre_eV": -3.81, "lower_mark_eV": -6.3, "upper_mark_eV": -0.7}}, "states_at_the_fermi_level_per_eV_per_atom": 1.2, "mean_states_per_eV_per_atom_in_ranges_from_the_fermi_level": {"−1.5 to 0 eV": 1.39, "−0.3 to 0 eV": 1.22, "0 to 0.3 eV": 1.17, "0 to 1.5 eV": 0.88}, "shares_at_the_fermi_level_percent": {"Ir 5d": 52, "Ni 3d": 42, "the rest": 6}, "states_at_the_fermi_level_per_eV_per_atom_of_its_element": {"Ni 3d": 1.01, "Ir 5d": 1.25}}, "structure": {"cell": {"a": 4.241, "b": 2.685, "c": 4.374}, "sites": [["Ni", "2e", 0.25, 0, 0.1696], ["Ir", "2f", 0.25, 0.5, 0.6745]], "relaxed_in": "r²SCAN", "starting_structure": "a calculated one from the Open Quantum Materials Database"}, "ground_state": {"method": "r²SCAN", "program": "our DFT code", "energy_above_hull_meV_per_atom": 90, "magnetic_order": "antiferromagnetic", "kind_of_order_is_decided_in_this_method": false}, "notes_on_the_results": {"notes": ["Within 1.5 eV of the Fermi level the density of states, per eV and atom and averaged over about 0.1 eV, is highest (1.82) at −0.70 eV. Within 1.5 eV of the Fermi level it is lowest (0.32) at the upper end of that range.", "The remaining notes are on the crystal's structure and ground state.", "The crystal lies 90 meV per atom above another structure of this formula, one from Alexandria in space group I4_1/amd.", "The magnetic order is undecided, since the lowest states are too close to rank with confidence. DFT often gives a metal weak moments that the real one lacks, so this one's may not be real.", "The moments vanish in a run with spin–orbit coupling, so the magnetic order that is given may exist only without it."]}, "run_times": {"this_property": ["Our DFT code, r²SCAN single point with density of states (8 atoms, 504 k-points, 2,880-point k-mesh for the density of states, spin-polarised): 50 s on 16 vCPUs (Intel Xeon)."]}}